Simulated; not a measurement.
{"formula": "CsHB2P2O9", "space_group": "P2_1/c", "property": "spin–orbit splittings at the band edges", "method": {"name": "r²SCAN with spin–orbit coupling", "program": "dft", "known_error": "In our tests on 11 semiconductors with no atom heavier than tellurium, r²SCAN's split-off energies were typically 5% under the measured ones (in Carrier and Wei, arXiv:cond-mat/0403409), while its gaps are usually too narrow, and its spin splittings have had only one test against measurement (Sakano et al., arXiv:1205.3005)."}, "notes": ["The bands, and so the gap, were made self-consistent with spin–orbit coupling, with no atom moved.", "The crystal has an inversion, which with time reversal keeps every level twofold, so no band's spins are split.", "Coordinates of k are in the reciprocal axes of the conventional cell.", "The remaining notes are on the crystal's structure and ground state.", "The gap in r²SCAN is typically 20 to 30% too narrow, by our tests."], "values": {"r²SCAN_gap_without_the_coupling_eV": 6.76, "r²SCAN_gap_with_the_coupling_eV": 6.76, "valence_top_at": "near k = (0, 0.38, 0.04)", "conduction_bottom_at": "Γ", "valence_spin_splitting_meV": 0, "valence_spin_splitting_coefficient_α_eV_Å": 0, "conduction_spin_splitting_meV": 0, "conduction_spin_splitting_coefficient_α_eV_Å": 0}, "structure": {"cell": {"a": 6.83, "b": 12.399, "c": 8.998, "beta": 98.2}, "sites": [["Cs", "4e", 0.2221, 0.1188, 0.1884], ["H", "4e", 0.2758, 0.5141, 0.4024], ["B", "4e", 0.1139, 0.6365, 0.9719], ["B", "4e", 0.4247, 0.6427, 0.8613], ["P", "4e", 0.2196, 0.0397, 0.6686], ["P", "4e", 0.3628, 0.7055, 0.5593], ["O", "4e", 0.1007, 0.1331, 0.5884], ["O", "4e", 0.138, 0.5707, 0.1154], ["O", "4e", 0.1486, 0.7494, 0.0202], ["O", "4e", 0.1998, 0.0463, 0.8374], ["O", "4e", 0.234, 0.6002, 0.8677], ["O", "4e", 0.3753, 0.593, 0.5031], ["O", "4e", 0.4354, 0.0501, 0.6428], ["O", "4e", 0.4354, 0.7141, 0.7296], ["O", "4e", 0.4991, 0.7114, 0.9929]], "relaxed_in": "r²SCAN", "starting_structure": "a calculated one from the Materials Project"}, "ground_state": {"method": "r²SCAN", "program": "dft", "energy_above_hull_meV_per_atom": 0, "magnetic_order": "none"}, "notes_on_the_results": {"notes": ["Without the coupling, neither edge is a threefold level that lies clear of the other bands, so no split-off energy is given."]}, "run_times": {"this_property": ["r²SCAN+SOC single point with band energies (60 atoms, 12 k-points, with a search for the band edges over many further k-points): 70 s on 16 vCPUs (AMD EPYC)."]}}